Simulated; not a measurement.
{"formula": "BaSrMgPd", "space_group": "R3m", "property": "one free layer's structure and bands, and the energy to peel it off the crystal", "method": {"name": "r²SCAN+rVV10", "program": "dft", "known_error": "In our tests its exfoliation energies lay within the wide scatter of measurements for three crystals and 35% under the one measurement for a fourth, and of gapless layers only graphene has been compared, whose work function it put 0.3 eV too low."}, "notes": ["The layer is polar, so its work functions are for its lower face and then its upper one, by the heights in its structure.", "The layer's values leave out spin–orbit coupling.", "The layer was relaxed with about 14 Å of vacuum between its images, keeping its symmetry, and wasn't tested for distortions or unstable vibrations. Its cell is converged to about 0.3% by its stress, with any steps made between relaxations in fixed cells.", "The space group and the ground state are the bulk crystal's, as are the sizes of the errors in the later notes, though their warnings about the method hold for the layer too."], "caution": "Some of these results are doubtful; see the notes after them.", "structure": {"free_layer": {"layer_group_in_its_standard_setting": "p3m1", "cell": {"a": 4.586, "b": 4.586, "gamma": 120.0}, "columns": ["element", "x", "y", "height_Å"], "atoms": [["Ba", 0.0, 0.0, -2.185], ["Sr", 0.0, 0.0, 2.185], ["Mg", 0.6667, 0.3333, 0.09], ["Pd", 0.3333, 0.6667, 0.165]], "relaxed_in": "r²SCAN+rVV10"}, "bulk_crystal": {"cell": {"a": 4.596, "c": 24.832}, "sites": [["Ba", "3a", 0, 0, 0], ["Sr", "3a", 0, 0, 0.1777], ["Mg", "3a", 0, 0, 0.7597], ["Pd", "3a", 0, 0, 0.4258]], "relaxed_in": "r²SCAN+rVV10", "starting_structure": "a calculated one from the Alexandria database"}}, "values": {"exfoliation_energy_meV_per_Å2": 36.9, "exfoliation_energy_meV_per_atom": 169, "exfoliation_energy_from_a_better_stacking_meV_per_Å2": 37.3, "layer_band_gap_eV": 0.0, "layer_states_at_fermi_level_per_eV_per_atom": 0.63, "layer_work_function_eV": [2.63, 2.78], "layer_step_in_vacuum_level_eV": 0.14, "layer_magnetic_order": "none", "layer_thickness_between_outermost_nuclei_Å": 4.37, "layer_strain_when_freed_percent": -0.2, "layer_spacing_in_the_crystal_Å": 8.28, "shortest_contact_between_layers_Å": 4.69}, "ground_state": {"method": "r²SCAN+rVV10", "program": "dft", "energy_above_hull_meV_per_atom": 77, "magnetic_order": "none"}, "notes_on_the_results": {"notes": ["Those differ slightly, which adds to the error of any difference between the runs, and can by itself fail a check.", "By an estimate from runs of rigid layers, the crystal would gain 0.4 meV/Å² by sliding its layers to another stacking.", "The shortest contact between the crystal's layers is Ba–Sr, which may be partly a chemical bond, unlike those in the van der Waals crystals of our tests."]}, "run_times": {"this_property": ["r²SCAN+rVV10 single point, 3 runs (4 atoms, 1,152 k-points): 50 to 63 s each on 4 vCPUs (Intel Xeon), summing to 2.7 min.", "r²SCAN+rVV10 single point (4 atoms, 1,152 k-points): 28 s on 16 vCPUs (Intel Xeon).", "r²SCAN+rVV10 single point, 4 runs (4 atoms, 144 k-points, cell with vacuum): from 27 s to 4.5 min (spin-polarised) on 4 vCPUs (Intel Xeon), summing to 9.1 min.", "r²SCAN+rVV10 relaxation in a fixed cell, 3 runs (4 atoms, 144 k-points, cell with vacuum): from 59 s (3 steps) to 2.0 min (5 steps) on 4 vCPUs (Intel Xeon), summing to 4.1 min.", "r²SCAN+rVV10 single point with band energies (4 atoms, 144 k-points, bands at 95 k-points, cell with vacuum): 53 s on 4 vCPUs (Intel Xeon).", "Together these used 74 vCPU-minutes."]}}